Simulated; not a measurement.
{"material": "amorphous Sn₆₃In₁₉Al₁₈ oxide", "family": "amorphous oxide semiconductors", "design": {"base": "Sn", "second": "Al", "second_percent": 18, "third": "In", "third_percent": 19, "fourth": null, "fourth_percent": 0}, "nominal_atomic_percent": {"Al": 6.39, "In": 6.75, "O": 64.48, "Sn": 22.38}, "method": "The learned potential PET-MAD-S 1.6 cooled 6 melts of about 100 atoms (starting temperature 3300 to 3900 K) at 73 to 85 K/ps, with its pressure corrected to DFT's, to 45% of their starting temperature, and then to 300 K in a few ps. r²SCAN+rVV10 then relaxed each glass's atoms and volume at 0 K. Springs kept the hot anions from pairing. So fast a quench leaves more disorder than a real glass has, and the composition may really crystallise or unmix. VASP then calculated the cells in r²SCAN+rVV10 at one k-point, without spin. A cell counts as relaxed if no force is over 0.15 eV/Å. A learned potential proposes how the ions follow a strain or a field, and directions in which it slides are pinned. That can leave one cell's modulus a fifth too high. The moduli are Voigt's averages, an upper bound. Neighbours are counted within 1.32 times the cation's usual distance to its three nearest anions, and their means are over the cations. The mean bond length averages each kind of bond's median. The formation energy is from the elements' crystals and molecules, whose runs had their own cutoff and k-meshes, with no correction. The electrons' responses are plain r²SCAN's. ε∞ is from our DFT code, by perturbation theory on a 3×3×3 mesh, with the cells as VASP had relaxed them. The ions' part of κ is VASP's, with Born charges from a finite field at one k-point. The spectrum is VASP's, of independent electrons on a 3×3×3 mesh, with the empty bands raised by HSE06's shift. Tauc's line is fitted where α is 30,000 to 200,000 per cm, and no gap is given where it ends well below the cells' lowest transitions. The index is at 633 nm, from our DFT code's ε∞, with that spectrum's dispersion.", "check_against_measurements": {"summary": "Against measurements on dense films and bulk glasses of oxides and oxynitrides, this method's mean error, and its root-mean-square error in a change, were: density 1% low and 5% (45 cases); Young's modulus 18% low and 21% (29 cases); index 1% high and 3% (34 cases); dielectric constant κ 3% low and 37% (76 cases); Tauc gap 13% low and 23% (31 cases, and 1 with no value). Over amorphous materials of all sorts, they were 1% high and 2% for 50 bond lengths, and 1% high and 13% for 53 coordination numbers. No formation energy or thermal conductivity was compared. Those cases had ε∞ from VASP's finite field at one k-point, so the index and κ with our DFT code's ε∞ haven't been compared with measurements.", "properties": {"density": {"bar": "met", "least_change_taken_as_resolved": "12%"}, "Young's modulus": {"bar": "missed, with an error in a change of 21% (23% among films), against a bar of 11% and 64% for predicting no change", "least_change_taken_as_resolved": "26%"}, "refractive index": {"bar": "missed, with an error in a change of 4.1% among films, against a bar of 3.5% and 19% for predicting no change", "least_change_taken_as_resolved": "7%"}, "dielectric constant κ": {"bar": "missed, with an error in a change of 37% (45% among films), against a bar of 15% and 90% for predicting no change", "least_change_taken_as_resolved": "57%"}, "mean bond length": {"bar": "missed, with an error in a change of 2.7% among films, against a bar of 2% and 22% for predicting no change", "least_change_taken_as_resolved": "4%"}, "mean coordination number": {"bar": "missed, with an error in a change of 13% (15% among films), against a bar of 10% and 69% for predicting no change", "least_change_taken_as_resolved": "17%"}}}, "density_g_per_cm3": {"mean": 6.19, "standard_error": 0.019, "cells": 6}, "youngs_modulus_gpa": {"mean": 127.508, "standard_error": 5.218, "cells": 6}, "refractive_index": {"mean": 2.074, "standard_error": 0.005, "cells": 4}, "static_dielectric_constant": {"mean": 15.298, "standard_error": 1.521, "cells": 4}, "mean_coordination": {"mean": 5.651, "standard_error": 0.02, "cells": 6}, "mean_bond_length_angstrom": {"mean": 2.049, "standard_error": 0.002, "cells": 6}, "formation_energy_ev_per_atom": {"mean": -1.979, "standard_error": 0.011, "cells": 6}, "reuss_lower_bound_on_youngs_modulus_gpa": 107.211, "neighbours": {"Al": {"O": {"number": 4.737, "median_distance_angstrom": 1.825}}, "In": {"O": {"number": 5.725, "median_distance_angstrom": 2.159}}, "O": {"Al": {"number": 0.468, "median_distance_angstrom": 1.825}, "In": {"number": 0.595, "median_distance_angstrom": 2.159}, "Sn": {"number": 2.049, "median_distance_angstrom": 2.068}}, "Sn": {"O": {"number": 5.888, "median_distance_angstrom": 2.068}}}, "notes_on_the_results": {"remarks": ["HSE06's highest filled and lowest empty levels at Γ, which may be a defect's, lie 2.36, 2.43, 2.55, 2.33 eV apart in the cells. It puts the six levels on each side of the gap 1.12 eV further apart, on average, than r²SCAN does.", "No Tauc gap is given, since the fitted line ends below the cells' lowest transitions.", "The cells' own indices are 2.088, 2.078, 2.067, 2.064, and those cells' mean density is 6.201 g/cm³."]}, "run_times": ["r²SCAN response to a field in our DFT code, 4 runs (96 to 104 atoms): 25 to 34 s each on one H100."]}